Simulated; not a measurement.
{"formula": "CaZn3Ga2", "space_group": "C2/m", "property": "optical response and colour of a metal", "method": {"name": "r²SCAN", "program": "dft", "known_error": "In our tests on 21 metals, its reflectance near 633 nm missed the measured one by 4 percentage points in the median, but by 19 to 28 in copper, TiN and AuAl₂, and in an earlier test by 38 in VN."}, "notes": ["The spectrum is that of independent particles, without local fields or spin–orbit coupling. The free electrons' damping isn't calculated, but taken as 0.1 eV. The transitions between bands are smeared by 0.1 eV, and their lifetimes, which would smooth peaks and dips, are left out.", "A reflectance is a flat surface's at normal incidence, and the colour is that of its mirror reflection in daylight. They and ε are means over polarisations. The film is free-standing and has that mean ε, and the sunlight is AM1.5G. The sphere is far smaller than the wavelength, and a value for a range is a mean over photon energy. The dip is the lowest clear local minimum from 390 to 750 nm, and its place is only rough.", "The lowest plasmon is taken as the first energy at which ε₁ rises through zero with an ε₂ under 2, or under 5 if that zero is sharp. The strongest peak of energy loss can lie far higher. Over 8 eV ε₁ often grazes zero, so the plasmon can be many eV wide, and another zero could have counted. Its energy hasn't been tested against measurement."], "values": {"unscreened_plasma_energy_of_free_electrons_eV": 4.74, "least_unscreened_plasma_energy_over_polarisations_eV": 3.29, "polarisation_of_plasmon_and_onset": "in the direction in which the crystal conducts best", "lowest_plasmon_eV": 12.66, "interband_onset_eV": null, "reflectance_percent": {"450 nm": 61, "550 nm": 59, "633 nm": 59, "650 nm": 59}, "permittivity_at_633_nm": {"ε1": -2.6, "ε2": 24}, "dip_in_reflectance": {"wavelength_nm": 540, "reflectance_percent": 59}, "interband_ε2": {"0.5 eV": 62, "0.75 eV": 41, "1 eV": 36, "1.25 eV": 35, "1.5 eV": 27, "2 eV": 23, "3 eV": 18, "5 eV": 4.8}, "plasmonic_quality_−ε1/ε2_at_633_nm": 0.11, "colour_CIELAB": {"L*": 81, "a*": 1, "b*": -1, "C*": 1}, "sunlight_absorbed_by_an_opaque_piece_percent": 36, "daylight_through_a_10_nm_film_percent": 18, "width_of_hyperbolic_range_eV": 0.0, "absorption_of_a_small_sphere_in_water_um2_per_um3": {"400 to 700 nm": 12, "700 to 1350 nm": 4.4}, "mean_interband_ε2_from_800_to_2500_nm": 38}, "structure": {"cell": {"a": 15.46, "b": 4.064, "c": 7.705, "beta": 114.16}, "sites": [["Ca", "4i", 0.1504, 0, 0.0693], ["Zn", "4i", 0.0385, 0, 0.3769], ["Zn", "4i", 0.316, 0, 0.55], ["Zn", "4i", 0.4047, 0, 0.3201], ["Ga", "4i", 0.1958, 0, 0.6977], ["Ga", "4i", 0.4785, 0, 0.8287]], "relaxed_in": "r²SCAN", "starting_structure": "a calculated one from the Alexandria database"}, "ground_state": {"method": "r²SCAN", "program": "dft", "energy_above_hull_meV_per_atom": 68, "magnetic_order": "none"}, "notes_on_the_results": {"notes": ["The free electrons' plasma energy is 4.74 eV (6.0 along b, 4.6 at 3° from a and 3.3 nearly perpendicular to the ab plane). The plasmon is given for light polarised in the direction in which the crystal conducts best. With the transitions between bands, the lowest plasmon lies at 12.66 eV, where that polarisation's ε₁ rises through zero and ε₂, with the free electrons' part, is 0.45.", "For light polarised in the direction in which the crystal conducts best, the ε₂ of the transitions between bands is already over 1 at 0.3 eV, the lowest energy that is looked at, so no onset is given. A clear window, in which it stays under 1 just above the plasmon, is looked for only where the plasmon lies under 5 eV.", "At 633 nm, by axis, ε is −10 + 28i along a, −4.3 + 21i along b and 6.8 + 23i perpendicular to the ab plane. Depending on the polarisation, the reflectance runs from 52 to 66%, a contrast of 14 points.", "The absorption of a small sphere of it in water has no strong, clear peak between 0.5 and 5 eV, but rises to 80 μm² per μm³ by 5 eV. The sphere's plasmon needs ε₁ near −3.5 and a small ε₂.", "From 0.62 eV to 2.46 eV, ε₁ is negative for one polarisation and positive for another. But to count as hyperbolic it has to be larger in size than ε₂ in both, and no such range is 0.05 eV wide. Within that stretch it comes nearest at 0.96 eV, where ε is −33 + 36i along b and 15 + 32i at 51° from c."]}, "run_times": {"this_property": ["r²SCAN single point with independent-particle optics (12 atoms, 288 k-points, 144-point k-mesh for the optics, 149 bands, k·p interpolation between the k-points): 55 s on 16 vCPUs (AMD EPYC)."]}}